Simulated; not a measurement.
{"formula": "BiAuO3", "space_group": "Pbcm", "property": "refractive index and optical absorption", "method": {"name": "r²SCAN by independent particles, moved to HSE06's gap, without excitons, local fields, phonons or spin–orbit coupling", "program": "dft", "known_error": "In our tests on 54 crystals with direct gaps over 1.2 eV, it missed the refractive index measured below the gap by 3% on average, while Abbe numbers were about a quarter too high, and absorption near the edge was often only half the measured."}, "notes": ["If p, d or f levels of Bi and Au form a band edge, spin–orbit coupling mixes them, which can brighten a weak or forbidden transition, though not one that parity forbids, and can shrink the spread between polarisations.", "The onsets share the error of HSE06's gap. In our tests on 150 semiconductors to which it gave 1 to 4 eV, HSE06 missed the measured gap by 0.3 eV on average, and was up to about 1 eV too narrow in ionic ones."], "caution": "Some of these results are doubtful; see the notes after them.", "structure": {"cell": {"a": 4.057, "b": 13.06, "c": 5.599}, "sites": [["Bi", "4d", 0.2044, 0.0765, 0.25], ["Au", "4d", 0.4119, 0.8293, 0.25], ["O", "4c", 0.3461, 0.25, 0], ["O", "8e", 0.2299, 0.5732, 0.5109]], "relaxed_in": "r²SCAN", "starting_structure": "a guess, made by putting other elements into another crystal's structure, and relaxing or resizing it with learned potentials"}, "values": {"refractive_index_at_long_wavelengths": 2.53, "electronic_permittivity": 6.42, "refractive_index_at_589_nm": 2.73, "refractive_index_at_589_nm_by_polarisation": {"along a": 2.52, "along b": 2.67, "along c": 2.98}, "birefringence_at_long_wavelengths": 0.318, "birefringence_at_589_nm": 0.452, "abbe_number": null, "onset_of_direct_absorption_at_1_per_μm_eV": 2.26, "onset_above_band_gap_eV": 0.38, "onset_of_direct_absorption_at_10_per_μm_eV": 3.12, "direct_absorption_at_589_nm_per_μm": 0, "efficiency_of_an_ideal_solar_cell_0.5_μm_thick_by_direct_absorption_percent": 12.7}, "ground_state": {"method": "r²SCAN", "program": "dft", "energy_above_hull_meV_per_atom": 5, "magnetic_order": "none"}, "notes_on_the_results": {"notes": ["Every transition is moved up by 0.98 eV, which makes the least direct gap 2.22 eV, as in HSE06. The band gap in HSE06 is 1.88 eV, and without phonons nothing is absorbed between the two.", "The transition across r²SCAN's least direct gap, at Γ, is weak: its Kane energy 2|p|²/m is 0.12 eV, as a mean over polarisations (0.00 along a, 0.00 along b and 0.36 along c). The first transition at that point whose mean Kane energy is 1 eV or more lies 1.92 eV higher.", "Some polarisation reaches 1 per μm at 2.22 eV, and at 2.76 eV all of them do, a spread of 0.53 eV. By axis, it is first reached at 2.58 eV along a, 2.76 eV along b and 2.22 eV along c.", "Up to 9 eV, the mean ε₂, smoothed, has peaks of 2.5 at 3.3 eV, 7.4 at 4.7 eV and 8.7 at 6.2 eV.", "The mean index rises by 0.1837 from 656 to 486 nm, for an Abbe number of 9.4, which doesn't count, since the crystal absorbs at or near those wavelengths.", "Sunlight (AM1.5G) offers 17.4 mA/cm² above the band gap of 1.88 eV, of which a film 500 nm thick on a mirror, with no reflection at its front, absorbs 8.8 by direct transitions. With only the radiative loss of a perfect absorber with that gap, a film's efficiency would be 12.7%. With so indirect a gap a real film also absorbs with a phonon's help, as silicon does, and could be far more efficient.", "Spin–orbit coupling, which is left out, narrows the least direct gap by 0.05 eV, and may move the onsets by as much.", "The remaining notes are on the crystal's structure and ground state.", "In our tests on compounds of Rh, Ir, Pd, Pt or Au with oxygen or a halogen, so narrow a gap in r²SCAN was typically 45 to 65% narrower than HSE06's, which may itself be too wide."]}, "run_times": {"this_property": ["HSE06 single point with band energies (20 atoms, 64 k-points, bands at 1 k-point): 61 s on 16 vCPUs (AMD EPYC).", "r²SCAN single point with independent-particle optics, 2 runs (20 atoms, 64 k-points): 26 s (1 k-point for the optics, 27 empty bands) and 9.0 min (63 empty bands) on 4 vCPUs (AMD EPYC).", "Together these used 54 vCPU-minutes."]}}